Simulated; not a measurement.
{"material": "Pm-3m MgAg(100) on Imm2 Cu₂GeTe₃(010)", "family": "joints between two conductors", "design": {"substrate": "Cu2GeTe3", "film": "MgAg", "fit": 1}, "method": "One abrupt interface between two stoichiometric slabs in vacuum, at 0 K, with the film strained to the substrate. Indices are on the axes of each space group's standard setting. Each crystal was relaxed beforehand in r²SCAN+rVV10 in VASP. The learned potential PET-MAD ranked its faces and endings, and with D3 chose the arrangement, and but for magnetic metals and some other magnets set the film's thinning and inner displacements and each slab's far face, which DFT holds as they are. r²SCAN+rVV10 in our DFT code (PAW, 480 eV, dipole correction) relaxed up to 6 Å on each side of the interface, and the same atoms of each slab alone, for up to three pairs of endings. The values are those of the pair with the highest work of separation less the cost of its two cuts, which is the potential's less what the bare slabs gain in DFT.", "check_against_measurements": {"summary": "The works were compared with published values for 30 pairs. The 6 pairs of solid elements, whose values rest on estimated surface energies, were 0.27 J/m² off (root mean square), but the 24 of a metal on a carbide, nitride or boride, mostly measured as liquid drops and then raised by 28% (the median by which the solid metals' calculated surface energies exceed their liquids' measured surface tensions), were 1.3 J/m² too high on average, and their differences hardly beat predicting none (1.15 against 1.26 J/m²). The work functions of 41 faces, nearly all of elements, were 0.31 eV off, and 0.11 eV too low on average. Works between other compounds, and the distance, are unchecked. About a fifth of the library was added after this comparison: most of its magnets, ordered alloys and semimetals, every crystal of over 24 atoms, and those with Pr, Nd or a noble gas.", "properties": {"work of separation": {"bar": "missed, with an error in a change of 1.18 J/m², against a bar of 0.45 and 1.44 for predicting no change", "least_change_taken_as_resolved": "1.45 J/m²"}, "contact potential": {"bar": "missed, with an error in a change of 0.41 eV, against a bar of 0.30 and 0.82 for predicting no change", "least_change_taken_as_resolved": "0.45 eV"}}}, "warnings": ["Nothing tests how far the two crystals would react in time, or whether this interface could be grown. Other faces, endings or oxygen contents can give very different values."], "caution": "Some of these results are doubtful; see the notes after them.", "substrate": {"formula": "Cu2GeTe3", "space_group": "Imm2", "lattice_lengths_A": [4.28, 12.592, 5.886], "face": "(010)", "cells_in_the_ending": 1, "outer_planes_before_relaxing": "CuTe, GeTe at 2.2 Å", "on_the_relaxed_bare_face": "each element's outermost atom lies at a depth of 0.0 Å for Te, 0.7 Å for Cu and 2.2 Å for Ge", "bare_work_function_eV": 4.67}, "film": {"formula": "MgAg", "space_group": "Pm-3m", "lattice_lengths_A": [3.286, 3.286, 3.286], "face": "(100)", "cells_in_the_ending": 1, "outer_planes_before_relaxing": "Mg, Ag at 1.6 Å", "on_the_relaxed_bare_face": "each element's outermost atom lies at a depth of 0.0 Å for Mg and 1.6 Å for Ag", "note": "The lattice lengths are the unstrained crystal's, and the bare levels the strained film's.", "bare_work_function_eV": 3.47}, "fit": "12 cells of MgAg(100) on 5 of Cu₂GeTe₃(010), with [012] along [10-1], in 126.0 Å² and 156 atoms; the film is strained by +0.1% and −2.9% in the plane and +2.3% along its normal", "values": {"work_of_separation_J_per_m2": 1.1, "shortest_distance_across_A": 2.66, "contact_potential_eV": -1.2}, "standard_errors": {}, "definitions": {"work_of_separation_J_per_m2": "The energy to part the interface into two relaxed slabs, with the film still strained.", "shortest_distance_across_A": "The shortest distance between an atom of the substrate and one of the film.", "contact_potential_eV": "The film's work function less the substrate's, on the bare faces that join."}, "search": ["the learned potential PET-MAD, with D3's dispersion, relaxed 32 placings of 2 pairs of endings, and has a work of separation of 1.33 J/m² for this one", "Cu₂GeTe₃ ends, before relaxing and in one cell of its face, in CuTe, GeTe at 2.2 Å", "MgAg ends, before relaxing and in one cell of its face, in Mg, Ag at 1.6 Å"], "other_endings": ["in the same DFT with MgAg ending in Ag, Mg at 1.6 Å, which ranks 0.04 J/m² behind: contact potential −0.47 eV and work of separation 1.07 J/m², with a bare work function of 4.21 eV for MgAg and Ag–Cu nearest across (its joined cell's furthest atom, of Te, moved 2.24 Å; less sure, for a rearranged joined cell)"], "bonding": "shortest distance across 2.66 Å (Mg–Cu, the film's atom first); contacts within 1.17 times their covalent radii and 0.7 Å of both atoms' shortest: Mg–Cu 11.9 per nm² at 2.66–3.05 Å, Ag–Cu 2.4 per nm² at 2.78–3.15 Å, Mg–Te 13.5 per nm² at 2.81–3.19 Å", "structure": {"cell_A": [[4.28, 5.886, 0.0], [-12.84, 11.772, 0.0], [0.0, 0.0, 38.4]], "symbols": "Te Cu Ge Te Cu Te Te Cu Ge Te Cu Te Te Cu Ge Te Cu Te Te Cu Ge Te Cu Te Te Cu Ge Te Cu Te Te Cu Ge Te Cu Te Te Cu Ge Te Cu Te Te Cu Ge Te Cu Te Te Cu Ge Te Cu Te Te Cu Ge Te Cu Te Ag Mg Ag Mg Ag Mg Ag Mg Ag Mg Ag Mg Ag Mg Ag Mg Ag Mg Ag Mg Ag Mg Ag Mg Ag Mg Ag Mg Ag Mg Ag Mg Ag Mg Ag Mg Ag Mg Ag Mg Ag Mg Ag Mg Ag Mg Ag Mg Ag Mg Ag Mg Ag Mg Ag Mg Ag Mg Ag Mg Ag Mg Ag Mg Ag Mg Ag Mg Ag Mg Ag Mg Ag Mg Ag Mg Ag Mg Ag Mg Ag Mg Ag Mg Ag Mg Ag Mg Ag Mg Ag Mg Ag Mg Ag Mg", "substrate_atoms": 60, "positions_from_the_learned_potential_A": [[-10.71, 10.25, 7.02], [-8.56, 11.37, 7.7], [-6.42, 14.9, 9.28], [-8.56, 13.27, 9.32], [-8.56, 11.79, 11.4], [-10.7, 10.42, 11.48], [-8.48, 13.15, 13.58], [-6.48, 14.71, 13.48], [-8.58, 12.09, 16.06], [-10.59, 10.24, 15.7], [-11.12, 10.49, 18.31], [-4.77, 13.21, 17.8], [-2.15, 10.25, 7.02], [-4.28, 5.49, 7.7], [-2.14, 9.02, 9.28], [-4.28, 7.38, 9.32], [-4.28, 5.9, 11.4], [-2.14, 10.42, 11.48], [-4.38, 7.4, 13.43], [-2.24, 8.78, 13.45], [-4.17, 5.46, 15.22], [-2.44, 10.2, 15.59], [-2.43, 8.59, 17.62], [0.18, 8.88, 18.04], [-6.43, 10.25, 7.02], [-4.28, 11.37, 7.7], [-6.42, 9.02, 9.28], [-4.28, 13.27, 9.32], [-4.28, 11.79, 11.4], [-6.42, 10.42, 11.48], [-4.36, 13.31, 13.43], [-6.51, 8.81, 13.52], [-4.55, 11.75, 15.52], [-6.66, 10.09, 15.8], [-6.44, 8.91, 18.17], [-4.5, 7.07, 17.48], [2.13, 4.37, 7.02], [-8.56, 17.26, 7.7], [2.14, 3.13, 9.28], [-0.0, 1.5, 9.32], [0.0, 0.02, 11.4], [2.14, 4.54, 11.48], [0.0, 1.64, 13.37], [-10.57, 14.47, 13.22], [-12.71, 11.8, 15.38], [2.22, 4.52, 15.05], [1.0, 3.66, 17.1], [-9.27, 15.0, 18.17], [-2.15, 4.37, 7.02], [-0.0, 5.49, 7.7], [-2.14, 3.13, 9.28], [-0.0, 7.38, 9.32], [0.0, 5.9, 11.4], [-2.14, 4.54, 11.48], [0.02, 7.62, 13.36], [-2.11, 3.1, 13.65], [0.52, 6.54, 15.72], [-1.35, 4.57, 15.91], [-0.87, 4.55, 18.42], [0.24, 1.27, 17.75], [-5.15, 6.07, 31.38], [-1.58, 9.75, 29.78], [-5.14, 6.07, 28.08], [-1.58, 9.75, 26.43], [-5.14, 6.07, 24.75], [-1.6, 9.72, 23.13], [-5.09, 6.04, 21.54], [-1.64, 9.74, 20.0], [-6.57, 9.01, 31.38], [-7.29, 6.8, 29.78], [-6.57, 9.01, 28.08], [-7.28, 6.8, 26.43], [-6.57, 9.01, 24.75], [-7.25, 6.87, 23.11], [-6.64, 9.11, 21.2], [-7.08, 6.77, 19.76], [-3.72, 10.48, 31.38], [-4.43, 8.28, 29.78], [-3.72, 10.48, 28.08], [-4.43, 8.28, 26.43], [-3.72, 10.48, 24.75], [-4.47, 8.33, 23.08], [-3.73, 10.63, 21.47], [-4.34, 8.42, 19.92], [-8.0, 11.96, 31.38], [-8.71, 9.75, 29.78], [-8.0, 11.96, 28.08], [-8.71, 9.75, 26.43], [-8.0, 11.95, 24.75], [-8.69, 9.76, 23.06], [-7.95, 11.95, 21.31], [-8.68, 9.86, 19.46], [-5.15, 13.43, 31.38], [-5.86, 11.22, 29.78], [-5.14, 13.43, 28.08], [-5.86, 11.22, 26.43], [-5.14, 13.43, 24.75], [-5.88, 11.22, 23.08], [-5.07, 13.42, 21.45], [-5.78, 11.2, 19.61], [0.56, 1.66, 31.38], [-8.71, 17.1, 29.78], [0.56, 1.66, 28.08], [-8.71, 17.11, 26.43], [0.56, 1.65, 24.75], [-8.67, 17.07, 23.07], [0.59, 1.7, 21.5], [-8.76, 17.15, 19.98], [-9.43, 14.9, 31.38], [-10.14, 12.69, 29.78], [-9.42, 14.9, 28.08], [-10.14, 12.69, 26.43], [-9.42, 14.9, 24.75], [-10.11, 12.63, 23.07], [-9.47, 14.81, 21.48], [-10.14, 12.65, 19.63], [-10.85, 10.48, 31.38], [-7.29, 14.16, 29.78], [-10.85, 10.48, 28.08], [-7.28, 14.16, 26.43], [-10.85, 10.48, 24.75], [-7.26, 14.17, 23.05], [-10.73, 10.45, 21.23], [-7.12, 14.06, 19.74], [-0.87, 4.6, 31.38], [-1.58, 2.39, 29.78], [-0.86, 4.6, 28.08], [-1.58, 2.39, 26.43], [-0.86, 4.6, 24.75], [-1.55, 2.41, 23.12], [-1.05, 4.56, 21.19], [-1.67, 2.28, 19.7], [1.99, 6.07, 31.38], [1.27, 3.86, 29.78], [1.99, 6.07, 28.08], [1.28, 3.86, 26.43], [1.99, 6.07, 24.75], [1.24, 3.9, 23.07], [1.97, 6.14, 21.49], [1.27, 3.95, 19.83], [-2.29, 7.54, 31.38], [-3.01, 5.33, 29.78], [-2.29, 7.54, 28.08], [-3.0, 5.33, 26.43], [-2.29, 7.54, 24.75], [-2.99, 5.29, 23.14], [-2.33, 7.45, 21.53], [-3.2, 5.44, 19.55], [0.56, 9.01, 31.38], [-0.15, 6.8, 29.78], [0.56, 9.01, 28.08], [-0.15, 6.8, 26.43], [0.56, 9.01, 24.75], [-0.18, 6.76, 23.11], [0.57, 8.97, 21.54], [-0.24, 6.75, 19.8]], "relaxed_positions_A": [[-10.71, 10.25, 7.02], [-8.56, 11.37, 7.7], [-6.42, 14.9, 9.28], [-8.56, 13.27, 9.32], [-8.56, 11.79, 11.4], [-10.7, 10.42, 11.48], [-8.44, 13.17, 13.53], [-6.42, 14.71, 13.48], [-8.55, 12.12, 16.0], [-10.54, 10.23, 15.69], [-11.14, 10.45, 18.31], [-4.78, 13.25, 17.8], [-2.15, 10.25, 7.02], [-4.28, 5.49, 7.7], [-2.14, 9.02, 9.28], [-4.28, 7.38, 9.32], [-4.28, 5.9, 11.4], [-2.14, 10.42, 11.48], [-4.33, 7.39, 13.43], [-2.19, 8.77, 13.44], [-4.15, 5.46, 15.26], [-2.43, 10.21, 15.55], [-2.45, 8.66, 17.58], [0.17, 8.87, 18.04], [-6.43, 10.25, 7.02], [-4.28, 11.37, 7.7], [-6.42, 9.02, 9.28], [-4.28, 13.27, 9.32], [-4.28, 11.79, 11.4], [-6.42, 10.42, 11.48], [-4.31, 13.31, 13.4], [-6.45, 8.81, 13.5], [-4.53, 11.77, 15.52], [-6.64, 10.11, 15.74], [-6.44, 8.93, 18.12], [-4.5, 7.13, 17.45], [2.13, 4.37, 7.02], [-8.56, 17.26, 7.7], [2.14, 3.13, 9.28], [-0.0, 1.5, 9.32], [0.0, 0.02, 11.4], [2.14, 4.54, 11.48], [0.05, 1.62, 13.35], [-10.54, 14.49, 13.22], [-12.67, 11.77, 15.38], [2.26, 4.48, 15.08], [0.95, 3.66, 17.1], [-9.27, 15.0, 18.21], [-2.15, 4.37, 7.02], [-0.0, 5.49, 7.7], [-2.14, 3.13, 9.28], [-0.0, 7.38, 9.32], [0.0, 5.9, 11.4], [-2.14, 4.54, 11.48], [0.06, 7.59, 13.38], [-2.04, 3.07, 13.6], [0.59, 6.53, 15.74], [-1.33, 4.6, 15.91], [-0.93, 4.55, 18.44], [0.24, 1.25, 17.76], [-5.16, 6.07, 31.45], [-1.59, 9.75, 29.85], [-5.15, 6.07, 28.16], [-1.59, 9.75, 26.5], [-5.15, 6.07, 24.82], [-1.62, 9.74, 23.17], [-5.1, 6.07, 21.56], [-1.65, 9.73, 20.02], [-6.58, 9.02, 31.45], [-7.3, 6.81, 29.85], [-6.58, 9.02, 28.16], [-7.29, 6.81, 26.5], [-6.58, 9.02, 24.82], [-7.26, 6.87, 23.17], [-6.67, 9.08, 21.26], [-7.08, 6.76, 19.75], [-3.73, 10.49, 31.45], [-4.44, 8.28, 29.85], [-3.73, 10.49, 28.16], [-4.44, 8.28, 26.5], [-3.73, 10.49, 24.82], [-4.48, 8.33, 23.13], [-3.74, 10.65, 21.49], [-4.36, 8.43, 19.94], [-8.01, 11.96, 31.45], [-8.72, 9.75, 29.85], [-8.01, 11.96, 28.16], [-8.72, 9.75, 26.5], [-8.01, 11.96, 24.82], [-8.7, 9.77, 23.11], [-7.97, 11.94, 21.35], [-8.68, 9.87, 19.5], [-5.16, 13.43, 31.45], [-5.87, 11.22, 29.85], [-5.15, 13.43, 28.16], [-5.87, 11.22, 26.5], [-5.15, 13.43, 24.82], [-5.88, 11.23, 23.12], [-5.06, 13.44, 21.49], [-5.8, 11.2, 19.62], [0.55, 1.66, 31.45], [-8.72, 17.11, 29.85], [0.55, 1.66, 28.16], [-8.72, 17.11, 26.5], [0.55, 1.66, 24.82], [-8.68, 17.08, 23.11], [0.59, 1.72, 21.51], [-8.77, 17.15, 20.01], [-9.44, 14.9, 31.45], [-10.15, 12.69, 29.85], [-9.43, 14.9, 28.16], [-10.15, 12.69, 26.5], [-9.43, 14.9, 24.82], [-10.13, 12.62, 23.12], [-9.47, 14.79, 21.53], [-10.14, 12.64, 19.65], [-10.86, 10.49, 31.45], [-7.3, 14.17, 29.85], [-10.86, 10.49, 28.16], [-7.29, 14.17, 26.5], [-10.86, 10.49, 24.82], [-7.27, 14.17, 23.1], [-10.75, 10.45, 21.28], [-7.13, 14.05, 19.8], [-0.88, 4.6, 31.45], [-1.59, 2.39, 29.85], [-0.87, 4.6, 28.16], [-1.59, 2.39, 26.5], [-0.87, 4.6, 24.82], [-1.56, 2.41, 23.16], [-1.08, 4.55, 21.22], [-1.69, 2.26, 19.73], [1.98, 6.07, 31.45], [1.26, 3.87, 29.85], [1.98, 6.07, 28.16], [1.27, 3.87, 26.5], [1.98, 6.07, 24.82], [1.23, 3.91, 23.11], [1.95, 6.15, 21.53], [1.24, 3.96, 19.85], [-2.3, 7.55, 31.45], [-3.02, 5.34, 29.85], [-2.3, 7.55, 28.16], [-3.01, 5.34, 26.5], [-2.3, 7.54, 24.82], [-3.0, 5.31, 23.19], [-2.35, 7.44, 21.55], [-3.25, 5.46, 19.54], [0.55, 9.02, 31.45], [-0.16, 6.81, 29.85], [0.55, 9.02, 28.16], [-0.16, 6.81, 26.5], [0.55, 9.02, 24.82], [-0.19, 6.77, 23.15], [0.56, 9.0, 21.59], [-0.25, 6.75, 19.82]], "largest_force_eV_per_A": 0.022}, "notes_on_the_results": {"warnings": ["The joined cell has rearranged, moving an atom of Cu in Cu₂GeTe₃ by 2.1 Å, and another search could end elsewhere.", "The crystals have begun to react or mix, and the values include that. These atoms have lost at least half of their shortest bonds to their own crystal, and are bonded to the other: 1 Te of Cu₂GeTe₃ (from Ge to Mg) and 1 Cu of Cu₂GeTe₃ (from Te to Mg)."]}, "run_times": ["structure search with the learned potential PET-MAD and D3 (156 atoms): 317 s on 16 vCPUs (AMD EPYC).", "r²SCAN+rVV10 relaxation of a slab in our DFT code, 5 runs (60 to 156 atoms): 46 to 611 s each on 16 vCPUs (AMD EPYC).", "r²SCAN+rVV10 single point of a slab in our DFT code, 5 runs (60 to 156 atoms): 102 to 593 s each on 16 vCPUs (AMD EPYC)."]}